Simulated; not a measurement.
{"property": "core-level binding energies and their shifts (XPS)", "surface": "bare RuAl(110)", "species": "BuSH (butanethiol), adsorbed whole. Its S is bonded to 2 Ru of the surface.", "structure_from": "r²SCAN+rVV10 in our DFT code relaxed it, after a search with a learned potential. It's the lowest structure found in which the adsorbate stays whole, but the search also met a lower product of a reaction. In that functional it lies at -2.01 eV from the clean slab and the free adsorbate.", "series": ["Core levels after adsorption of H2S and the thiols, RSH, on bare RuAl(110), changing the group R", "Core levels after adsorption of BuSH on bare silicides and aluminides, changing the compound"], "slab": "The slab was cut from the bulk crystal, with 4 atomic layers. The lowest 2 are held at the bulk's places. Here its cell has 32 Ru, 32 Al, 4 C, S and 10 H in all, on 1.00 nm², which makes 1.00 of the added species per nm².", "definition": "A binding energy is the energy that takes one electron out of that atom's core shell, with the other electrons relaxed and the nuclei held, as in the main line of an X-ray photoelectron spectrum (XPS). It counts from the Fermi level. For a shift from a gas, the clean face's work function is added. A shift is this line less the other, so that a positive one is a higher binding energy. Its initial-state part is the change in the depth of the shell's Kohn–Sham level without a hole, and its final-state part is the rest, which is negative where the hole is better screened. Satellites, multiplets and vibrations are left out.", "method": "Plane-wave PAW DFT in VASP 6.6.1, in r²SCAN, RPBE and PBEsol, all on that one structure, with a cutoff of 450 eV, real-space projectors, Gaussian smearing of 0.15 eV, a Γ-centred 3×3 mesh, and the Coulomb kernel cut off across the vacuum. The PAW files are Ru, Al_GW, C, S_GW and H. Each energy is the difference of two self-consistent total energies, with and without the hole (ΔSCF). The hole is spherical and has no spin, and the rest of the core is frozen. The runs have no spin. The electron goes to the Fermi level. Our own classical correction, for a charge and its mirror image with the calculated dipole, takes out the repulsion of the hole's periodic images. Charges are Bader's, from critic2, and count the hole's own. They're only a rough guide to a shift, since a hole makes its atom's basin swell, and the border between two atoms of one element moves easily. So a species' gain of Bader electrons overstates what the hole draws from the slab, most of all where its atom is bonded to the surface. A bond here is a distance within about 0.4 Å of the sum of two covalent radii.", "scale": "The calculation gives only differences, so each functional is made to match one measured line of each element, which no shift depends on: S 2p3/2 at 170.2 eV in H2S gas (as given by Jolly, 1980); C 1s at 290.84 eV in CH4 gas (as given by Wang and Chong, 2025); Ru 3d5/2 at 280 eV from the Fermi level in ruthenium (as given by the X-Ray Data Booklet); Al 2p3/2 at 72.7 eV from the Fermi level in aluminium (as given by Preobrajenski et al., 2021).", "known_errors": "Our lab check was on faces of metals, clean and with atoms or small molecules. r²SCAN missed 19 measured shifts of the substrate's own top atoms by 0.07 eV on average, or 20% of their mean size (RPBE by 0.06 eV and PBEsol by 0.06 eV), and by 0.1 at most, and had the right sign in 15 of the 15 of 0.2 eV or more. It missed 34 binding energies by 0.20 eV on average, or 0.05% (RPBE by 0.26 eV and PBEsol by 0.27 eV), and by 0.7 at most. In a change of those from one species or surface to another it missed by 0.29 eV, or 23% of the changes' mean size. That met our own marks. It had no case like this one, with such a species on this sort of substrate, so these values' errors may be larger. The scale of Ru and Al is set in a metallic crystal, and carries over to other materials less well. On such scales r²SCAN's binding energies of gases were off from measurements by -0.1 to +0.1 eV for Sn, -1.2 to -0.3 eV for Ti, -1.1 to -0.3 eV for Cr, +0.3 to +0.4 eV for Fe and +0.2 to +0.9 eV for Co (at most 0.3%), and no other element was tested. A distance between such a line and another element's has that error too, and shifts between like compounds should be surer. On the molecules by which we chose the PAW files, r²SCAN's shifts differed on average from those of all-electron PySCF, whose whole core relaxes, by 0.29 eV for S (6%; 6 molecules; 0.05 eV in the final-state part alone), 0.05 eV for C (1%; 10 molecules; 0.03 eV in the final-state part alone), 0.34 eV for Ru (5%; 3 molecules; 0.07 eV in the final-state part alone) and 0.15 eV for Al (6%; 6 molecules; 0.09 eV in the final-state part alone). In tests on Al, Cu or Ru, a line moved by 0.02 eV on average and 0.07 at most with the holes twice as far apart, at the same coverage (6 holes, in PBEsol); by 0.01 eV on average and 0.02 at most with a finer k-mesh (6 holes, in PBEsol); by 0.04 eV on average and 0.14 at most with a cutoff of 600 eV and exact projectors (6 holes, in r²SCAN). At the top of a tall species the holes' distance moved one by 0.11 eV. No thicker slab of a metal was tested. No shift of a surface species from a free molecule was checked against measurements, and such a one also has the error of the face's vacuum level. The lines are for this coverage, and include the field of the species in the other cells. In three PBEsol tests outside metals, a quarter of the coverage moved a line by 0.14 to 0.37 eV, or 14 to 27% of the species' change to the vacuum level. A line also depends on its structure: bonds 0.02 Å shorter moved one molecule's Hf 4f by 0.22 eV.", "substrate": {"about": "Its own lines are of a hole in a supercell of 128 atoms of the bulk crystal, at the slab's calculated lattice. The scales' crystals have lattices of their own, so even a pure metal's line can differ a little from the one that sets its scale.", "binding_energy_eV": {"Ru 3d5/2": {"r²SCAN": 278.67, "RPBE": 278.71, "PBEsol": 278.68}, "Al 2p3/2": {"r²SCAN": 71.62, "RPBE": 71.71, "PBEsol": 71.67}}, "clean_face's_work_function_eV": {"r²SCAN": 4.75, "RPBE": 4.58, "PBEsol": 4.8}, "work_function_with_the_species_in_r²SCAN_eV": 3.63}, "lines": [{"line": "S 2p3/2", "atom": "S1", "which_is": "S in BuSH, bonded to H and C, and to 2 Ru of the surface", "atoms_like_it_with_itself": 1, "bond_lengths_ang": {"H": [1.36], "C": [1.85], "surface Ru": [2.29, 2.3]}, "height_over_the_clean_face's_outermost_heavy_atom_ang": 1.9, "binding_energy_eV": {"r²SCAN": 164.13, "RPBE": 164.1, "PBEsol": 164.11}, "shifts": [{"from": "free BuSH's S bonded to H and C", "eV": {"r²SCAN": -0.17, "RPBE": -0.34, "PBEsol": -0.18}, "initial-state_part_in_r²SCAN_eV": 3.11, "final-state_part_in_r²SCAN_eV": -3.28}], "in_r²SCAN": {"bader_charge_without_and_with_the_hole_e": [-0.09, -0.3], "species'_gain_of_bader_electrons_with_the_hole": 0.83, "correction_for_the_hole's_images_already_included_eV": -0.01}}, {"line": "C 1s", "atom": "C2", "which_is": "C in BuSH, bonded to 2 H, C and S", "atoms_like_it_with_itself": 1, "bond_lengths_ang": {"H": [1.09, 1.09], "C": [1.52], "S": [1.85]}, "height_over_the_clean_face's_outermost_heavy_atom_ang": 3.1, "binding_energy_eV": {"r²SCAN": 284.99, "RPBE": 284.97, "PBEsol": 285.0}, "shifts": [{"from": "free BuSH's C bonded to 2 H, C and S", "eV": {"r²SCAN": -1.55, "RPBE": -1.66, "PBEsol": -1.53}, "initial-state_part_in_r²SCAN_eV": 1.19, "final-state_part_in_r²SCAN_eV": -2.74}], "in_r²SCAN": {"bader_charge_without_and_with_the_hole_e": [-0.09, -1.08], "species'_gain_of_bader_electrons_with_the_hole": 0.71, "correction_for_the_hole's_images_already_included_eV": -0.04}}, {"line": "C 1s", "atom": "C3", "which_is": "C in BuSH, bonded to 3 H and C", "atoms_like_it_with_itself": 1, "bond_lengths_ang": {"H": [1.09, 1.09, 1.12], "C": [1.53]}, "height_over_the_clean_face's_outermost_heavy_atom_ang": 3.2, "binding_energy_eV": {"r²SCAN": 284.55, "RPBE": 284.53, "PBEsol": 284.47}, "shifts": [{"from": "free BuSH's C bonded to 3 H and C", "eV": {"r²SCAN": -1.35, "RPBE": -1.49, "PBEsol": -1.4}, "initial-state_part_in_r²SCAN_eV": 1.14, "final-state_part_in_r²SCAN_eV": -2.49}], "in_r²SCAN": {"bader_charge_without_and_with_the_hole_e": [-0.03, -1.13], "species'_gain_of_bader_electrons_with_the_hole": 0.42, "correction_for_the_hole's_images_already_included_eV": -0.07}}, {"line": "C 1s", "atom": "C4", "which_is": "C in BuSH, bonded to 2 H and 2 C", "atoms_like_it_with_itself": 2, "bond_lengths_ang": {"H": [1.09, 1.1], "C": [1.53, 1.53]}, "height_over_the_clean_face's_outermost_heavy_atom_ang": 4.2, "doubt": "With a hole in every cell the work function is under 2 eV, so the species probably draws too many electrons. In one such test, putting the holes twice as far apart cut those by 30%, and the line by 0.11 eV. The hole draws much of an electron from the slab, although it lies over 4 Å above the surface. That state may be weak in a spectrum, whose main line would then lie higher.", "binding_energy_eV": {"r²SCAN": 285.44, "RPBE": 285.46, "PBEsol": 285.39}, "shifts": [{"from": "free BuSH's C bonded to 2 H and 2 C (the mean of 2 such atoms, at 290.67 eV in r²SCAN)", "eV": {"r²SCAN": -0.49, "RPBE": -0.58, "PBEsol": -0.54}, "initial-state_part_in_r²SCAN_eV": 1.12, "final-state_part_in_r²SCAN_eV": -1.61}], "in_r²SCAN": {"bader_charge_without_and_with_the_hole_e": [0.07, -1.06], "species'_gain_of_bader_electrons_with_the_hole": 0.46, "correction_for_the_hole's_images_already_included_eV": -0.18}}, {"line": "Ru 3d5/2", "atom": "Ru5", "which_is": "surface Ru bonded to 6 Al and 4 Ru, and to S of the species", "atoms_like_it_with_itself": 2, "bond_lengths_ang": {"Al": [2.58, 2.58, 2.62, 2.62, 2.62, 2.7], "Ru": [2.93, 2.98, 3.06, 3.07], "species S": [2.29]}, "height_over_the_clean_face's_outermost_heavy_atom_ang": 0.1, "binding_energy_eV": {"r²SCAN": 278.9, "RPBE": 278.91, "PBEsol": 278.89}, "shifts": [{"from": "the substrate's own line", "eV": {"r²SCAN": 0.23, "RPBE": 0.2, "PBEsol": 0.2}, "initial-state_part_in_r²SCAN_eV": 0.3, "final-state_part_in_r²SCAN_eV": -0.07}], "in_r²SCAN": {"bader_charge_without_and_with_the_hole_e": [-1.54, -1.41], "correction_for_the_hole's_images_already_included_eV": 0.0}}], "agreement_of_the_functionals": {"shifts_whose_sign_they_agree_on": 5, "shifts_whose_sign_they_disagree_on": 0, "their_mean_span": "0.11 eV, or 15% of the shifts' mean size"}, "clean_face's_top_atoms'_binding_energies_in_r²SCAN_eV": ["Ru bonded to 6 Al and 4 Ru, 0.0 Å deep: 278.53", "Ru bonded to 8 Al and 6 Ru, 2.1 Å deep: 278.81"], "structure": {"about": "In Å, with z along the outward normal. The atoms with lines are numbered, and the rest of the species and the slab's nearest atoms follow.", "cell_ang": [[11.907, 0.0, 0.0], [-5.954, 8.42, 0.0], [0.0, 0.0, 22.0]], "atoms": ["S1 0.00 0.00 0.00", "C2 0.05 1.38 1.24", "C3 1.29 4.21 1.26", "C4 1.59 3.11 2.28", "Ru5 1.45 -0.06 -1.78", "C 1.46 1.69 1.71", "H 1.89 4.05 0.33", "H 0.23 4.26 0.99", "H 1.57 5.20 1.63", "H 0.94 3.23 3.15", "H 2.62 3.23 2.63", "H 2.14 1.60 0.86", "H 1.78 0.96 2.45", "H -0.39 2.21 0.68", "H -0.63 1.10 2.04", "H 0.05 -1.00 0.92", "Ru 1.48 4.16 -1.86", "Ru -1.48 -0.07 -1.76", "Al 2.94 -2.17 -1.89", "Al 2.95 2.03 -1.92", "Al -0.02 -0.07 -3.95", "Al -0.01 -2.23 -1.99", "Al -0.02 2.10 -2.03", "Al 2.97 -0.07 -4.02", "Ru 4.42 -0.07 -1.92", "Ru 1.49 2.03 -4.01", "Ru 1.48 -2.17 -4.01", "Al 2.99 6.24 -1.91", "Ru -1.52 4.17 -1.93", "Ru -1.48 -4.31 -1.92", "Al 5.94 -2.14 -1.91"]}, "run_times": ["the ground state of a slab in VASP, in PBEsol and then RPBE and then r²SCAN (79 atoms): 888 s on 16 vCPUs (AMD EPYC).", "a core hole of a slab in VASP, in PBEsol and then RPBE and then r²SCAN, 5 runs (79 atoms): 759 to 1,890 s each on 16 vCPUs (AMD EPYC, Intel Xeon)."]}